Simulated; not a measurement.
{"formula": "CrAu8", "space_group": "I4/mmm", "property": "relaxed structure and formation energy", "method": {"name": "r²SCAN", "program": "dft", "known_error": "On magnetic metals in our tests, it missed measured formation enthalpies by 0.08 eV per atom and volumes by 2% on average. Its competing phases and elements may have used one too. Put on one zero, their energies agreed within 0.13 meV per atom in nine of ten, but about one magnetic run in fifty ended in another state."}, "notes": ["A learned potential took the relaxation's first steps, and DFT finished it. No distortion of lower symmetry was looked for, except any that an order of spins or orbitals brings, so the crystal may be unstable against one.", "The values with spin–orbit coupling rest on a further run, with no atom moved and the spins started along c. All the others leave it out.", "The hull is built from a list of measured and predicted phases of these elements, in the same method. Most of those were relaxed by a learned potential and then loosely by DFT, which in a few left the potential's cell as it was.", "In our tests the cohesive energies of 22 transition metals missed by 0.4 eV per atom on average, and a compound carries its elements' errors in proportion.", "The states at the Fermi level are averaged over about 0.1 eV.", "A label such as Au1 counts that element's sites, in the structure's order.", "The formation energy is relative to antiferromagnetic bcc Cr and fcc Au.", "Our list of phases has no other structure of this formula, so none was compared.", "r²SCAN puts the magnetic metals Cr, Fe and Co too low in energy beside many of their compounds, so one that has been made can seem unstable, most of all where that element is among its competing phases. In our tests, the formation energies of CoSb, Co₂P, Zr₂Co, HfCo₂, FeGe, FeSi and Cr₃Si lay about 0.1 to 0.2 eV per atom above measured ones, but those of Pt's alloys with Cr or Fe (CrPt₃, FePt, FePt₃ and Fe₃Pt) lay about as far below.", "r²SCAN can give a metal moments that are too large, or that the real one lacks, and can choose the wrong order."], "structure": {"cell": {"a": 8.729, "c": 4.094}, "sites": [["Cr", "2a", 0, 0, 0], ["Au", "8h", 0.3366, 0.3366, 0], ["Au", "8i", 0.3305, 0, 0]], "relaxed_in": "r²SCAN", "before_relaxation": {"source": "a calculated one from the Alexandria database", "space_group": "I4/mmm", "cell": {"a": 8.834, "c": 4.105}, "sites": [["Cr", "2a", 0, 0, 0], ["Au", "8h", 0.337, 0.337, 0], ["Au", "8i", 0.3303, 0, 0]]}}, "values": {"formation_energy_eV_per_atom": -0.037, "energy_above_hull_meV_per_atom": 8, "cohesive_energy_eV_per_atom": 3.47, "band_gap_eV": 0.0, "states_at_fermi_level_per_eV_per_atom": 0.29, "unenhanced_sommerfeld_coefficient_mJ_per_K2_per_mol_of_atoms": 0.69, "density_g_per_cm3": 17.33, "volume_Å3_per_atom": 17.33, "magnetic_order": "ferromagnetic", "kind_of_order_is_decided_in_this_method": true, "net_moment_μB_per_formula_unit": 4.55, "formation_energy_with_spin_orbit_eV_per_atom": -0.041, "band_gap_with_spin_orbit_eV": 0.0, "states_at_fermi_level_with_spin_orbit_per_eV_per_atom": 0.3, "dimensions_of_bonding": 3, "is_polar": false, "nearest_neighbours_Å": {"Au–Au": 2.85, "Cr–Au": 2.87}, "neighbours": {"Cr": "12 Au (8 at 2.87 and 4 at 2.89 Å) [cuboctahedron]", "Au1": "10 Au at 2.85 to 2.96 Å and 2 Cr at 2.87 Å [cuboctahedron]", "Au2": "1 Cr at 2.89 Å and 11 Au at 2.89 to 2.96 Å [cuboctahedron]"}, "lowest_mixture_of_other_formulas": [{"formula": "CrAu4", "space_group": "I4/m", "share_of_atoms": 0.556, "formation_energy_eV_per_atom": -0.08, "structure_is_from": "the Materials Project"}, {"formula": "Au", "share_of_atoms": 0.444}], "energy_above_that_mixture_meV_per_atom": 8}, "notes_on_the_results": {"notes": ["The relaxed crystal is itself among the listed phases, one from Alexandria."]}, "run_times": {"relaxation_and_ground_state": ["The learned potential PET-OMat, first guess at the structure, which DFT may not use (9 atoms): 14 s on 4 vCPUs (AMD EPYC).", "r²SCAN single point, 3 runs (9 atoms, spin-polarised): from 8 s (81 k-points) to 15 s (360 k-points, light settings) on 4 vCPUs (AMD EPYC), summing to 37 s.", "r²SCAN single point, 7 runs (spin-polarised): from 12 s (9 atoms, 648 k-points) to 46 s (36 atoms, 80 k-points, light settings) on 16 vCPUs (AMD EPYC), summing to 3.1 min.", "r²SCAN relaxation, 3 runs (spin-polarised): from 13 s (9 atoms, 320 k-points, 7 steps) to 55 s (18 atoms, 300 k-points, 8 steps) on 16 vCPUs (AMD EPYC), summing to 87 s.", "r²SCAN single point with band energies (9 atoms, 648 k-points, bands at 145 k-points, spin-polarised): 19 s on 16 vCPUs (AMD EPYC).", "r²SCAN single point with density of states (9 atoms, 192 k-points, 1,536-point k-mesh for the density of states, spin-polarised): 13 s on 16 vCPUs (AMD EPYC).", "r²SCAN+SOC single point with density of states (9 atoms, 192 k-points, 1,536-point k-mesh for the density of states): 2.3 min on 16 vCPUs (AMD EPYC).", "Together these used 2.0 vCPU-hours."]}}